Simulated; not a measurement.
{"formula": "Rb2K5Au3O2", "space_group": "I4/mmm", "property": "orbital make-up of the electronic states", "method": {"name": "r²SCAN, with Löwdin's projections of the states", "program": "our DFT code", "known_error": "In our tests on 61 crystals, our DFT code and VASP agreed within 0.05 eV on a centre and 1 point on a share nine times in ten, but another choice of orbitals often changes a share by 10 to 60% of itself, and typically moves a centre by 0.1 eV, or by 0.3 for an early metal's d and 0.7 for a metal's p."}, "notes": ["Our DFT code projects the states on free atoms' orbitals, made orthogonal by Löwdin's method, and our own script averages over energy, so counts and shares are approximate.", "A shell's centre is the mean energy of the middle 80% of its filled states, over all its element's atoms, and its marks are the means around their 10% and 90% points. Its count includes its share of the bonds, so a formally empty shell has one too.", "What a shell has below the lowest energy that is counted, as in the 2s bands of N, O and F, is left out, so its count can be short.", "Energies are from the valence-band top, and states are counted down to −12 eV, or −17 for Rb 4p and K 3p. A shell may have gaps between its marks, so its centre is a mean and needn't be a level. Weight in a distant band can pull a mark far out, and the centre too.", "The shares of the highest filled and the lowest empty state are means over any states that are degenerate with them. Those within 0.3 eV can differ, since a flatter band nearby can outweigh that state.", "These states are calculated without spin–orbit coupling, which would split Au 5d and Rb 4p.", "The remaining notes are on the crystal's structure and ground state.", "In an intermetallic compound, boride, carbide or silicide of a transition metal, the gap in r²SCAN can be too wide as well as too narrow."], "caution": "Some of these results are doubtful; see the notes after them.", "structure": {"cell": {"a": 5.225, "c": 27.674}, "sites": [["Rb", "4e", 0, 0, 0.1919], ["K", "2a", 0, 0, 0], ["K", "8g", 0, 0.5, 0.0934], ["Au", "2b", 0, 0, 0.5], ["Au", "4e", 0, 0, 0.3205], ["O", "4e", 0, 0, 0.095]], "relaxed_in": "r²SCAN", "starting_structure": "a calculated one from the Alexandria database"}, "values": {"filled_shells": {"Rb 4p": {"electrons_per_atom": 6.0, "centre_eV": -11.68, "lower_mark_eV": -11.8, "upper_mark_eV": -11.4}, "K 3p": {"electrons_per_atom": 6.0, "centre_eV": -13.78, "lower_mark_eV": -14.1, "upper_mark_eV": -13.3}, "Au 5d": {"electrons_per_atom": 10.0, "centre_eV": -3.25, "lower_mark_eV": -3.4, "upper_mark_eV": -3.2}, "O 2p": {"electrons_per_atom": 5.4, "centre_eV": -0.42, "lower_mark_eV": -0.7, "upper_mark_eV": -0.1}}, "shares_within_0.3_eV_of_the_valence_band_top_percent": {"O 2p": 92, "the rest": 8}, "shares_within_0.3_eV_of_the_conduction_band_bottom_percent": {"O 2p": 3, "the rest": 97}, "shares_of_the_highest_filled_state_percent": {"O 2p": 94, "the rest": 6}, "shares_of_the_lowest_empty_state_percent": {"O 2p": 1, "the rest": 99}}, "ground_state": {"method": "r²SCAN", "program": "our DFT code", "energy_above_hull_meV_per_atom": 15, "magnetic_order": "none"}, "notes_on_the_results": {"notes": ["The highest energy at which Rb 4p holds most of the states is −11.43 eV, and the next band begins 7.95 eV above that. The highest energy at which K 3p holds most of the states is −12.93 eV, and the next band begins 1.10 eV above that.", "The rest of the states lies in shells that aren't named, such as most elements' outer s, or in no orbital, as between the atoms. At the conduction-band bottom it is so large that the named shells are a poor description. Most metals' empty p shells aren't projected on, so their neighbours' counts and shares take in part of that weight."]}, "run_times": {"this_property": ["Our DFT code, r²SCAN single point with density of states (12 atoms, 6×6×6 k-mesh, 11×11×11 k-mesh for the density of states): 47 s on 16 vCPUs (Intel Xeon)."]}}